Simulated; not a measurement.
{"series": "A molecule parts over two of the surface's atoms (the etchant: HI; the proton's relay: none; the atoms to which its halves are drawn: a cation and NH₂)", "what_changes": "the surface and its site", "about": "These values are gathered from the members' own records, and the series may have further members that aren't given here. A pair of members is compared in the methods that have both. The methods disagree on it if two put it in opposite orders, each by more than any stated margin, and it's otherwise too close to tell if one is within that margin. Signs are counted likewise. A percentage is null where the mean size is within the margin. Agreement between methods doesn't show that they're right.", "quantities": [{"quantity": "the reaction energy, in eV", "methods_and_checks": ["Plane-wave PAW DFT on slabs in VASP 6.6.1, with no zero-point terms. A learned potential proposed the structures, r²SCAN+rVV10 converged them, and any other method is a single point on those. This sort of step hasn't been checked against measurements. Where 17 saddles from the same search were set against experiments, mostly for small molecules on silicon and metals, r²SCAN+rVV10's energy from the gas was off by 0.38 eV on average (70% of their mean size), and too low in 16. These checks, and any counts of repeated searches, are from calculations in our DFT code, another code. The quickest 26 of 28 steps that were searched afresh in both codes had the same sort of outcome, though in one a search found only a part of the path. Their r²SCAN+rVV10 barriers and other energies differed by a mean 0.018 eV (under 2%), and by at most 0.05 eV but for two reaction energies (0.13 and 0.28 eV), whose searches probably found different products. The other 2 weren't compared. RPBE has no dispersion term, so can put a state that dispersion binds, as it does a large adsorbed molecule, far too high. The methods' agreement is therefore also counted without it."], "members": [{"member": "AlN(0001), with NH₂ on three in four of the top Al atoms and NH₃ on the rest; Al and NH₂", "note": "Its own record lists a doubt. Its path frees another of the surface's groups than the named one. Its path starts after some of the surface's atoms have changed their bonds, whose barrier wasn't calculated. It's to the lowest product found. ", "r²SCAN+rVV10": -0.42, "HSE06-D3(BJ)": -0.73, "rev-vdW-DF2": -0.44, "RPBE": -0.25}, {"member": "AlN(10-10), with one NH₂ on each top Al and one H on each top N; Al and NH₂", "note": "Its own record lists a doubt. It's to the lowest product found. The path's own is -0.62 eV in r²SCAN+rVV10.", "r²SCAN+rVV10": -0.7, "HSE06-D3(BJ)": -0.98, "rev-vdW-DF2": -0.69, "RPBE": -0.55}, {"member": "GaN(10-10), with one NH₂ on each top Ga and one H on each top N; Ga and NH₂", "note": "Its own record lists a doubt. It's to the lowest product found. The path's own is -1.01 eV in r²SCAN+rVV10.", "r²SCAN+rVV10": -1.12, "HSE06-D3(BJ)": -1.35, "rev-vdW-DF2": -1.08, "RPBE": -0.93}], "agreement": {"margin": 0.03, "all methods but RPBE": {"on_each_member's_sign": {"agree": 3, "disagree": 0}, "on_each_pair's_order": {"agree": 3, "disagree": 0}}, "all methods": {"on_each_member's_sign": {"agree": 3, "disagree": 0}, "on_each_pair's_order": {"agree": 3, "disagree": 0}}, "HSE06-D3(BJ) against r²SCAN+rVV10": {"on_each_member's_sign": {"agree": 3, "disagree": 0}, "on_each_pair's_order": {"agree": 3, "disagree": 0}, "mean_difference": -0.273, "mean_absolute_difference_as_percent_of_the_mean_size": 36.6, "mean_absolute_difference_in_changes_between_members_as_percent_of_their_mean_size": 11.4}, "rev-vdW-DF2 against r²SCAN+rVV10": {"on_each_member's_sign": {"agree": 3, "disagree": 0}, "on_each_pair's_order": {"agree": 3, "disagree": 0}, "mean_difference": 0.01, "mean_absolute_difference_as_percent_of_the_mean_size": 3.1, "mean_absolute_difference_in_changes_between_members_as_percent_of_their_mean_size": 8.6}, "RPBE against r²SCAN+rVV10": {"on_each_member's_sign": {"agree": 3, "disagree": 0}, "on_each_pair's_order": {"agree": 3, "disagree": 0}, "mean_difference": 0.17, "mean_absolute_difference_as_percent_of_the_mean_size": 22.8, "mean_absolute_difference_in_changes_between_members_as_percent_of_their_mean_size": 5.7}}}]}